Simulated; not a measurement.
{"formula": "Rb2NaAl6F21", "space_group": "C2", "property": "spontaneous polarisation and its reversal", "method": {"name": "r²SCAN, by the Berry phase along a path from a relaxed non-polar structure, at 0 K", "program": "The DFT code, with our own scripts for that structure, the path, the branch and the barrier", "known_error": "In our tests on 22 ferroelectric phases, the polarisation at 0 K was typically 28% from the one measured at finite temperature and usually too high, by half or more in all five with barriers under 5 meV per atom. At worst it was 6.6 times the measured one in SrBi₂Ta₂O₉ and 3.5 times in Sn₂P₂S₆, or 1.9 and 2.3 times other published values, which we took up only after seeing those misses. No measurement tests the barrier or the field."}, "notes": ["The polarisation is the change from the reference, a non-polar structure halfway to the reversed crystal, on the one branch that the Berry phase follows over 6 points of a path from there to the crystal, which are interpolated and not relaxed. It is the charge that this route carries, and one that moves other atoms, or turns whole molecules, can give another size or the opposite sign.", "The reference was relaxed with its symmetry held, and is given with its own axes, origin and order of sites.", "The shifts of the crystal's sites run from the reference to the crystal, and are measured from the mean of the F atoms.", "The reference is the top of the path. Another route could be easier.", "The ideal field comes from the path's steepest slope of the energy against the polarisation, with the whole crystal turning over at once. Real crystals switch at far lower fields, by moving the walls between domains, if they don't break down first.", "The search went on to far references, which take a large shear, or a shift of over 1.2 Å for some atom or 0.56 Å as a root mean square.", "References were sought only in the crystal's primitive cell. An antipolar order that needs a larger cell wasn't tried, and could lie far lower, even below the crystal.", "The remaining notes are on the crystal's structure and ground state.", "The gap of a halide in r²SCAN is typically 25 to 35% too narrow, by our tests."], "values": {"spontaneous_polarisation_μC_per_cm2": 3.6, "switching_barrier_upper_bound_meV_per_atom": 1.7, "polar_well_depth_upper_bound_meV_per_atom": 1.7, "ideal_switching_field_upper_bound_MV_per_cm": 9.3, "its_components_along_the_axes_μC_per_cm2": {"b": 3.6}, "quanta_between_branches_μC_per_cm2": {"b": 28.5}, "shifts_along_the_polarisation_Å": {"Rb": 0.25, "Na": 0.1, "Al1": 0.01, "Al2": 0.01, "Al3": 0.01, "F1": 0.34, "F2": -0.01, "F3": 0.04, "F4": 0.06, "F5": -0.29, "F6": 0.04, "F7": 0.01, "F8": 0.04, "F9": 0.0, "F10": 0.01, "F11": -0.07}, "reference_band_gap_eV": 8.17, "reference_energy_above_the_crystal_meV_per_atom": 1.7, "reference_structure": {"space_group": "R-3m", "cell": {"a": 6.986, "c": 28.152}, "sites": [["Rb", "6c", 0, 0, 0.3655], ["Na", "3a", 0, 0, 0], ["Al", "18h", 0.1664, 0.8336, 0.7692], ["F", "9d", 0.5, 0, 0.5], ["F", "18h", 0.1239, 0.8761, 0.104], ["F", "18h", 0.124, 0.876, 0.2295], ["F", "18h", 0.1654, 0.8346, 0.9595]]}}, "structure": {"cell": {"a": 12.044, "b": 6.975, "c": 10.149, "beta": 113.2}, "sites": [["Rb", "4c", 0.1368, 0, 0.9067], ["Na", "2a", 0, 0.4787, 0], ["Al", "4c", 0.0635, 0.4651, 0.6909], ["Al", "4c", 0.1867, 0.2154, 0.31], ["Al", "4c", 0.1867, 0.716, 0.307], ["F", "2b", 0, 0.5127, 0.5], ["F", "4c", 0.0347, 0.6489, 0.2861], ["F", "4c", 0.0526, 0.2839, 0.3397], ["F", "4c", 0.1075, 0.2239, 0.1252], ["F", "4c", 0.1231, 0.4222, 0.8757], ["F", "4c", 0.1402, 0.717, 0.12], ["F", "4c", 0.1454, 0.9647, 0.3118], ["F", "4c", 0.1603, 0.2833, 0.6641], ["F", "4c", 0.1754, 0.6495, 0.712], ["F", "4c", 0.2308, 0.4656, 0.3133], ["F", "4c", 0.2305, 0.7045, 0.4989]], "relaxed_in": "r²SCAN", "starting_structure": "a measured one from the Crystallography Open Database"}, "ground_state": {"method": "r²SCAN", "program": "dft", "energy_above_hull_meV_per_atom": 1, "magnetic_order": "none"}, "notes_on_the_results": {"notes": ["The path has a gap at every point that was calculated.", "A far one, in space group I222, lies 260 meV per atom above the crystal. It gives no polarisation, since on the way to it the gap closes, or falls under 0.15 eV, in r²SCAN (whose gaps are usually too narrow)."]}, "run_times": {"this_property": ["r²SCAN relaxation, 4 runs (30 atoms): from 10 s (24 k-points, 2 steps) to 28 s (24 k-points, 18 steps) on 16 vCPUs (AMD EPYC), summing to 67 s.", "r²SCAN single point with band energies, 2 runs (30 atoms): 13 s (24 k-points, bands at 30 k-points) and 15 s (30 k-points, bands at 72 k-points) on 16 vCPUs (AMD EPYC).", "r²SCAN single point with band energies, 2 runs (30 atoms): 18 s (30 k-points, bands at 5 k-points) and 30 s (24 k-points, bands at 8 k-points) on 4 vCPUs (Intel Xeon).", "r²SCAN single point with Berry-phase polarisation, 12 runs (30 atoms): from 9 s (48 k-points) to 19 s (4×4×4 k-mesh) on 16 vCPUs, summing to 2.8 min.", "r²SCAN single point (30 atoms, 72 k-points): 11 s on 16 vCPUs (AMD EPYC).", "r²SCAN single point with Berry-phase polarisation, stopped by an error, 2 runs (30 atoms, 4×4×4 k-mesh): 25 to 40 s each on 16 vCPUs (AMD EPYC).", "Together these used 93 vCPU-minutes."]}}